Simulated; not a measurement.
{"material": "amorphous SiO₂/largely crystalline HfO₂ with an oxide layer of 75% Mo and 25% V", "family": "dipole layers between amorphous silica and largely crystalline hafnia", "design": {"dopant": "V", "codopant": "Mo", "share": 75}, "added_cations_1e14_per_cm2": {"Mo": 5.44, "V": 1.81}, "method": "Learned potentials made this structure. NEP89 quenched the two films, and PET-MAD relaxed them, and then, with every mass set to 25 u, melted the middle of the stack at 5000 K, held it at 3200 K for 4.5 ps, cooled it to 1400 K in 9 ps and then to 100 K, and relaxed it. r²SCAN at 500 eV (PAW, Γ point, dipole correction) then relaxed it for up to 12 steps, towards 0.12 eV/Å. Atoms tagged 0 stayed where the potentials put them, and those tagged 2 moved as one body. The undoped stacks' and crystalline oxides' values were calculated beforehand in the DFT code, with the same PAW files. A threshold shift is the vacuum step of a blank, which is the same stack with a layer of HfO₂, less this stack's.", "check_against_measurements": "This method missed its check: for six elements, differences between mean shifts were 0.32 V off, where 0.25 was allowed and predicting no change gives 0.44. That supports a large change's direction, and not its size. The other quantities are unchecked. No measured shift was compared for Mo. No measured shift was compared for V.", "limits": "There is no silicon channel, gate metal or fixed charge, and the layer was put at the interface by hand. The potentials have no explicit long-range electrostatics. PET-MAD's energies favour large dipoles more than r²SCAN's do, so it probably exaggerates differences between layers. The slab's free faces can set its gap. The melt's height is fixed by an assumed volume for each oxide, which the added thickness mostly repeats.", "note": "This is one small glass. Its step scatters from glass to glass by 0.6 to 1.2 V, depending on the layer, so only the mean of many is a prediction. A state's shares are as the DFT code divides it among the atoms, and another division would give other shares.", "zero_of_the_shifts": "The blank only adds HfO₂ to HfO₂, which should shift nothing, yet its vacuum step lies 0.26 ± 0.05 V from that of the stack with no layer, for an unknown cause. So the zero of these shifts is unsure by about that much, and those from the blank were mostly more negative than the measured ones. This layer's mean shift is negative from the blank and positive from the stack with no layer, so the calculation doesn't show which way it moves a threshold.", "threshold_shift_of_all_cells_V": {"mean": -0.216, "standard_error": 0.086, "cells": 121, "mean_from_the_stack_with_no_layer": 0.033}, "r2SCAN": {"vacuum_step_hafnia_less_silica_eV": -1.003, "slab_gap_eV": 1.898, "highest_filled_state_shares": {"Si": 0.0, "O": 0.95, "Hf": 0.05, "Mo": 0.0, "V": 0.0}, "lowest_empty_state_shares": {"Si": 0.0, "O": 0.3, "Hf": 0.02, "Mo": 0.2, "V": 0.48}, "threshold_shift_V": -1.139, "largest_force_left_eV_per_angstrom": 0.107, "dopants": {"Mo": {"effective_coordination_number": 3.98, "oxygen_bond_angstrom": 1.802, "share_of_its_oxygens_on_Si": 0.14, "share_of_its_oxygens_on_Hf": 0.54}, "V": {"effective_coordination_number": 3.64, "oxygen_bond_angstrom": 1.703, "share_of_its_oxygens_on_Si": 0.25, "share_of_its_oxygens_on_Hf": 0.12}}, "Si_O_Si_bridges": 44, "oxygens_on_one_Si": 8, "O_O_bonds": 0}, "structure_from_the_learned_potentials": {"cell_angstrom": [10.5, 10.5, 31.0], "elements": "Si Si O O O Si O Si Si O O Si O O Si O O O O O O Si O O Si Si Si Si O O O Si O O O O Si O Si O O O O O Si O O O Si O O Si O Si O O Si O O O Si O Si O O O O O Si O Si O Hf O Hf O O O O O O O O O Hf Hf Hf Hf O O O O O O O Hf Hf Hf O O O O O Hf Hf O O O O Hf O Hf O O O Hf O Hf Hf O Hf O O Hf O O O O Hf Hf Hf O Hf O O O O O Hf O Hf O O O Mo Mo V O O V O O Mo O O O O O Mo O O O O O O Mo Mo O O O O O O O O", "tags": "1101001110111000010010110100001001100010000000110111110001011111001110111111111111212121212221121122212222212222121221221212122121211121211112221111111111111111111111111111111", "positions_angstrom": [[7.46, 5.981, 12.055], [5.693, 7.54, 9.639], [6.332, 1.3, 5.338], [3.133, 2.173, 9.717], [5.314, 8.679, 8.545], [4.929, 1.329, 6.192], [4.543, 0.122, 10.064], [7.156, 3.552, 10.389], [1.952, 7.496, 13.223], [9.841, 3.925, 7.065], [5.865, 2.576, 10.128], [10.004, 9.282, 12.813], [5.805, 1.857, 14.651], [1.359, 10.039, 5.585], [8.41, 9.022, 7.532], [3.289, 8.158, 5.765], [5.456, 6.79, 6.561], [6.655, 4.931, 11.094], [3.045, 9.826, 7.778], [9.927, 9.384, 7.103], [4.475, 6.596, 10.154], [8.284, 3.799, 7.527], [4.301, 1.69, 12.096], [0.936, 8.56, 12.525], [10.483, 0.13, 6.23], [0.604, 1.599, 12.82], [7.74, 1.018, 6.112], [6.879, 6.454, 7.256], [4.402, 2.863, 6.272], [0.426, 1.409, 7.1], [2.02, 3.682, 11.398], [3.821, 6.833, 6.544], [3.861, 0.31, 5.501], [2.309, 2.027, 18.507], [8.272, 2.936, 11.412], [8.003, 7.577, 6.927], [0.567, 2.962, 7.491], [3.082, 6.84, 8.022], [1.655, 2.54, 10.288], [7.867, 2.301, 7.099], [8.279, 9.181, 9.124], [9.19, 0.723, 5.359], [6.716, 6.516, 8.875], [3.444, 5.372, 5.918], [4.472, 10.071, 8.551], [1.948, 3.514, 6.917], [6.456, 5.338, 18.654], [10.33, 0.294, 13.313], [2.856, 9.693, 6.147], [8.41, 6.992, 11.174], [4.531, 9.831, 13.917], [3.394, 5.825, 9.205], [3.506, 7.804, 12.873], [9.31, 3.916, 12.195], [8.104, 3.951, 9.118], [0.556, 2.949, 9.109], [3.469, 4.04, 6.867], [1.953, 7.39, 17.537], [7.447, 10.14, 6.894], [3.815, 7.581, 19.428], [4.512, 1.7, 10.482], [1.596, 6.031, 12.618], [1.318, 5.136, 11.326], [1.983, 5.735, 9.977], [3.98, 4.497, 8.372], [5.157, 0.792, 7.725], [9.339, 4.572, 18.247], [9.065, 9.453, 11.496], [0.898, 7.313, 16.219], [7.414, 4.981, 6.831], [8.087, 8.521, 10.629], [10.239, 4.801, 11.185], [7.41, 6.853, 21.554], [6.236, 1.618, 17.289], [7.423, 1.482, 21.504], [1.707, 4.941, 18.484], [9.061, 2.707, 21.969], [1.271, 7.688, 20.47], [5.802, 8.012, 22.049], [6.443, 8.409, 10.791], [8.255, 1.822, 13.968], [6.554, 0.254, 12.522], [2.254, 9.553, 25.653], [3.208, 10.047, 17.798], [2.252, 2.869, 24.128], [2.134, 3.442, 20.043], [5.752, 8.118, 24.134], [4.294, 1.158, 17.968], [4.003, 6.715, 23.648], [5.779, 0.109, 21.569], [9.254, 9.55, 25.658], [7.502, 9.237, 23.841], [2.252, 1.493, 25.6], [0.276, 2.59, 19.544], [3.35, 10.004, 20.63], [4.004, 0.204, 25.225], [8.416, 8.601, 15.742], [9.352, 3.777, 20.31], [2.253, 6.744, 25.603], [0.503, 9.237, 23.838], [0.505, 6.716, 23.647], [5.613, 10.257, 18.886], [0.502, 3.987, 23.835], [5.753, 2.87, 24.128], [7.504, 0.203, 25.226], [2.25, 4.302, 25.654], [7.501, 6.717, 23.647], [8.959, 5.724, 20.703], [4.002, 1.466, 23.644], [7.503, 5.453, 25.227], [0.505, 1.465, 23.642], [9.253, 2.869, 24.128], [6.301, 5.241, 21.492], [5.754, 4.298, 25.657], [4.535, 6.884, 15.08], [4.002, 5.453, 25.229], [7.504, 1.465, 23.643], [5.204, 8.967, 20.408], [0.503, 5.453, 25.226], [9.253, 6.74, 25.601], [2.254, 8.955, 19.144], [4.003, 3.987, 23.84], [7.457, 2.954, 19.953], [9.253, 8.119, 24.132], [2.532, 2.575, 21.796], [4.006, 9.24, 23.837], [9.253, 1.489, 25.596], [6.812, 7.73, 19.77], [2.254, 8.12, 24.131], [4.099, 1.252, 21.56], [0.504, 0.204, 25.224], [9.196, 7.843, 22.048], [7.49, 0.244, 18.253], [0.61, 10.208, 18.968], [5.752, 9.547, 25.662], [9.254, 1.432, 17.877], [9.254, 4.3, 25.655], [4.439, 2.258, 19.749], [5.731, 4.024, 20.161], [5.684, 2.662, 21.934], [0.177, 6.545, 21.521], [5.754, 1.487, 25.595], [7.504, 3.987, 23.838], [5.75, 6.738, 25.603], [5.171, 7.865, 13.9], [0.507, 1.24, 18.086], [5.258, 0.737, 13.278], [0.074, 5.858, 16.126], [0.744, 4.647, 20.997], [9.682, 4.44, 16.662], [7.781, 8.837, 17.735], [9.192, 8.486, 13.931], [7.464, 1.892, 15.433], [10.306, 3.0, 13.089], [4.027, 5.325, 17.183], [0.44, 3.251, 16.59], [1.007, 1.393, 11.258], [3.768, 4.846, 19.889], [3.133, 5.971, 18.432], [2.274, 4.222, 15.009], [1.717, 7.466, 14.838], [8.098, 0.287, 20.134], [1.076, 0.937, 16.435], [3.567, 2.16, 16.194], [8.234, 3.521, 15.996], [2.033, 2.63, 15.482], [6.847, 6.983, 17.952], [1.878, 1.752, 13.876], [6.54, 8.593, 14.833], [5.409, 7.556, 17.337], [8.029, 0.22, 16.002], [6.306, 6.718, 12.93], [10.302, 8.439, 16.463], [7.92, 6.667, 16.506], [8.433, 5.045, 12.995]]}, "structure_after_r2SCAN": {"cell_angstrom": [10.5, 10.5, 31.0], "elements": "Si Si O O O Si O Si Si O O Si O O Si O O O O O O Si O O Si Si Si Si O O O Si O O O O Si O Si O O O O O Si O O O Si O O Si O Si O O Si O O O Si O Si O O O O O Si O Si O Hf O Hf O O O O O O O O O Hf Hf Hf Hf O O O O O O O Hf Hf Hf O O O O O Hf Hf O O O O Hf O Hf O O O Hf O Hf Hf O Hf O O Hf O O O O Hf Hf Hf O Hf O O O O O Hf O Hf O O O Mo Mo V O O V O O Mo O O O O O Mo O O O O O O Mo Mo O O O O O O O O", "tags": "1101001110111000010010110100001001100010000000110111110001011111001110111111111111212121212221121122212222212222121221221212122121211121211112221111111111111111111111111111111", "positions_angstrom": [[7.442, 5.974, 12.058], [5.695, 7.542, 9.635], [6.332, 1.3, 5.338], [3.128, 2.168, 9.732], [5.314, 8.679, 8.545], [4.929, 1.329, 6.192], [4.536, 0.118, 10.066], [7.152, 3.545, 10.387], [1.905, 7.456, 13.302], [9.841, 3.925, 7.065], [5.861, 2.566, 10.135], [9.954, 9.264, 12.864], [5.785, 1.84, 14.687], [1.359, 10.039, 5.585], [8.41, 9.022, 7.532], [3.289, 8.158, 5.765], [5.456, 6.79, 6.561], [6.646, 4.919, 11.099], [3.045, 9.826, 7.778], [9.927, 9.384, 7.103], [4.48, 6.599, 10.152], [8.284, 3.799, 7.527], [4.305, 1.673, 12.113], [0.87, 8.499, 12.606], [10.483, 0.13, 6.23], [0.579, 1.587, 12.833], [7.74, 1.018, 6.112], [6.879, 6.454, 7.256], [4.402, 2.863, 6.272], [0.426, 1.409, 7.1], [2.013, 3.67, 11.411], [3.821, 6.833, 6.544], [3.861, 0.31, 5.501], [2.214, 2.094, 18.533], [8.268, 2.935, 11.414], [8.003, 7.577, 6.927], [0.567, 2.962, 7.491], [3.082, 6.84, 8.022], [1.645, 2.532, 10.296], [7.867, 2.301, 7.099], [8.279, 9.181, 9.124], [9.19, 0.723, 5.359], [6.716, 6.516, 8.875], [3.444, 5.372, 5.918], [4.472, 10.071, 8.551], [1.948, 3.514, 6.917], [6.342, 5.322, 18.731], [10.307, 0.282, 13.32], [2.856, 9.693, 6.147], [8.39, 6.979, 11.168], [4.523, 9.814, 13.933], [3.397, 5.827, 9.209], [3.453, 7.802, 12.956], [9.303, 3.92, 12.194], [8.104, 3.951, 9.118], [0.556, 2.949, 9.109], [3.469, 4.04, 6.867], [1.866, 7.39, 17.615], [7.447, 10.14, 6.894], [3.714, 7.582, 19.508], [4.508, 1.692, 10.498], [1.599, 5.993, 12.662], [1.327, 5.127, 11.348], [2.0, 5.733, 10.005], [3.98, 4.497, 8.372], [5.157, 0.792, 7.725], [9.268, 4.536, 18.331], [9.053, 9.426, 11.518], [0.832, 7.289, 16.294], [7.414, 4.981, 6.831], [8.082, 8.513, 10.628], [10.245, 4.801, 11.196], [7.279, 6.833, 21.644], [6.166, 1.609, 17.347], [7.3, 1.462, 21.597], [1.569, 4.98, 18.614], [8.931, 2.694, 22.062], [1.155, 7.652, 20.546], [5.671, 7.994, 22.131], [6.439, 8.414, 10.789], [8.26, 1.805, 14.088], [6.567, 0.267, 12.583], [2.11, 9.523, 25.746], [3.112, 10.048, 17.915], [2.108, 2.838, 24.221], [2.021, 3.455, 20.134], [5.608, 8.087, 24.226], [4.22, 1.145, 18.051], [3.858, 6.684, 23.74], [5.656, 0.098, 21.65], [9.11, 9.519, 25.751], [7.358, 9.206, 23.934], [2.108, 1.462, 25.693], [0.182, 2.578, 19.636], [3.241, 9.985, 20.715], [3.86, 0.173, 25.318], [8.34, 8.586, 15.822], [9.24, 3.754, 20.409], [2.109, 6.713, 25.696], [0.359, 9.206, 23.931], [0.361, 6.685, 23.74], [5.535, 10.257, 18.966], [0.358, 3.956, 23.928], [5.608, 2.839, 24.221], [7.36, 0.172, 25.319], [2.106, 4.271, 25.747], [7.357, 6.686, 23.74], [8.831, 5.7, 20.784], [3.857, 1.435, 23.737], [7.359, 5.422, 25.32], [0.361, 1.434, 23.735], [9.109, 2.838, 24.22], [6.183, 5.213, 21.572], [5.61, 4.267, 25.75], [4.545, 6.808, 15.096], [3.858, 5.422, 25.322], [7.36, 1.434, 23.736], [5.11, 8.959, 20.488], [0.359, 5.422, 25.318], [9.109, 6.709, 25.694], [2.141, 8.953, 19.242], [3.859, 3.957, 23.933], [7.348, 2.927, 20.039], [9.109, 8.088, 24.225], [2.406, 2.556, 21.863], [3.862, 9.209, 23.929], [9.109, 1.458, 25.689], [6.711, 7.721, 19.851], [2.11, 8.089, 24.224], [3.972, 1.237, 21.653], [0.36, 0.173, 25.317], [9.06, 7.816, 22.139], [7.417, 0.231, 18.342], [0.521, 10.234, 19.078], [5.608, 9.516, 25.755], [9.173, 1.429, 17.959], [9.109, 4.269, 25.748], [4.326, 2.232, 19.831], [5.625, 4.002, 20.245], [5.553, 2.643, 22.019], [0.043, 6.529, 21.604], [5.61, 1.457, 25.688], [7.359, 3.957, 23.931], [5.606, 6.708, 25.696], [5.142, 7.829, 13.934], [0.433, 1.252, 18.168], [5.25, 0.73, 13.316], [0.009, 5.834, 16.226], [0.62, 4.63, 21.105], [9.62, 4.409, 16.747], [7.705, 8.826, 17.818], [9.107, 8.52, 13.994], [7.415, 1.882, 15.523], [10.278, 2.987, 13.094], [3.886, 5.303, 17.277], [0.364, 3.211, 16.65], [0.999, 1.392, 11.274], [3.666, 4.833, 19.985], [3.023, 5.97, 18.542], [2.228, 4.152, 15.153], [1.664, 7.409, 14.914], [7.993, 0.273, 20.226], [0.988, 0.915, 16.504], [3.514, 2.04, 16.227], [8.171, 3.553, 16.062], [1.972, 2.544, 15.557], [6.765, 6.962, 18.037], [1.831, 1.729, 13.916], [6.48, 8.577, 14.892], [5.337, 7.544, 17.404], [7.96, 0.203, 16.086], [6.288, 6.724, 12.925], [10.235, 8.422, 16.511], [7.851, 6.66, 16.596], [8.423, 5.044, 12.994]]}, "run_times": ["melt and quench of 2 cells with the learned potential PET-MAD, 64 runs (175 atoms): 3,344 to 6,126 s each on 4 vCPUs (AMD EPYC, Intel Xeon).", "r²SCAN relaxation, 128 runs (175 atoms): 108 to 1,922 s each on 16 vCPUs (AMD EPYC, Intel Xeon).", "HSE06 single point, 3 runs (175 atoms): 608 to 1,364 s each on 16 vCPUs (AMD EPYC, Intel Xeon)."]}